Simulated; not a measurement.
{"formula": "CaPdAuGa2", "space_group": "P4/nmm", "property": "electric field gradients and quadrupole couplings", "method": {"name": "r²SCAN", "program": "our DFT code", "known_error": "These runs use's own PAW data, which differ from the ground state's."}, "notes": ["The gradients are for atoms at rest. Vzz is the tensor's principal value of largest size. A coupling is the size of eQVzz/h, for the isotope's tabulated quadrupole moment Q (Stone, IAEA, INDC(NDS)-0833, 2021). A site's number counts its element's sites in the structure's order.", "Spin–orbit coupling is left out, which can move the gradients at and beside Au. In our tests it moved some heavy elements' by next to nothing, and Bi's in Bi₂Se₃ by over half."], "caution": "Some of these results are doubtful; see the notes after them.", "values": {"sites": {"Ca": {"Vzz_1e21_V_per_m2": 0.98, "asymmetry": 0.0, "isotope": "43Ca", "quadrupole_coupling_size_MHz": 0.965, "highest_NQR_line_MHz": 0.207}, "Pd": {"Vzz_1e21_V_per_m2": 2.75, "asymmetry": 0.0, "isotope": "105Pd", "quadrupole_coupling_size_MHz": 43.9, "highest_NQR_line_MHz": 13.2}, "Au": {"Vzz_1e21_V_per_m2": -7.3, "asymmetry": 0.0, "Vzz_axis": "along c (towards a neighbouring Ga)", "isotope": "197Au", "quadrupole_coupling_size_MHz": 96.6, "highest_NQR_line_MHz": 48.3}, "Ga1": {"Vzz_1e21_V_per_m2": -4.01, "asymmetry": 0.0, "isotope": "69Ga", "quadrupole_coupling_size_MHz": 16.6, "highest_NQR_line_MHz": 8.28}, "Ga2": {"Vzz_1e21_V_per_m2": -4.68, "asymmetry": 0.0, "isotope": "69Ga", "quadrupole_coupling_size_MHz": 19.4, "highest_NQR_line_MHz": 9.68}}}, "structure": {"origin_choice": 2, "cell": {"a": 4.175, "c": 11.08}, "sites": [["Ca", "2c", 0.25, 0.25, 0.2499], ["Pd", "2a", 0.75, 0.25, 0], ["Au", "2c", 0.25, 0.25, 0.6449], ["Ga", "2b", 0.75, 0.25, 0.5], ["Ga", "2c", 0.25, 0.25, 0.8739]], "relaxed_in": "r²SCAN", "starting_structure": "a calculated one from the Open Quantum Materials Database"}, "ground_state": {"method": "r²SCAN", "program": "our DFT code", "energy_above_hull_meV_per_atom": 22, "magnetic_order": "none"}, "notes_on_the_results": {"notes": ["By Löwdin's projections in our DFT code, Au's d orbitals hold 9.56 electrons, and dxy + dx²−y² − (dxz + dyz)/2 − dz² is +0.02, with z along the axis of Vzz. These counts move charge from anions to cations, so they compare only between sites with like neighbours, and to about 0.03 electron. A positive imbalance makes Vzz more positive, but uneven p orbitals, which aren't counted, often outweigh it.", "The gradient at Pd is what is left of large parts that cancel. In our repeats of gradients over 0.3 × 10²¹ V/m² that passed our other checks, our DFT code's and VASP's sizes differed by over a quarter at 3 of 36 sites of Pd.", "The gradient at Au is less sure than the known error says. Those of linear gold(I) were 11 to 38% too small, and those of square-planar gold(III) up to 1.9 mm/s off, most of all where the measured one is near zero.", "At Ca, Pd, Ga1 and Ga2, a coarser mesh of k-points may change the gradient by up to a quarter, or by 0.04 × 10²¹ V/m² where it is small."]}, "run_times": {"this_property": ["Our DFT code, r²SCAN single point with electric field gradients (10 atoms, 1,960 k-points): 2.5 min on 4 vCPUs (Intel Xeon).", "Our DFT code, r²SCAN single point with electric field gradients on a coarser k-mesh as a check (10 atoms, 968 k-points): 59 s on 4 vCPUs (Intel Xeon).", "Our DFT code, r²SCAN single point (10 atoms, 432 k-points): 25 s on 4 vCPUs (AMD EPYC).", "Together these used 16 vCPU-minutes."]}}